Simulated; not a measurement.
{"formula": "Au2SiS3", "space_group": "Cmc2_1", "property": "band gap", "method": {"name": "HSE06, without phonons or spin–orbit coupling, but for the values that name the coupling", "program": "dft", "known_error": "In our tests on 150 semiconductors to which it gave 1 to 4 eV, HSE06 missed the measured gap by 0.3 eV on average, and was up to about 1 eV too narrow in ionic ones."}, "notes": ["HSE06's band edges were sought on its k-mesh, at points where the ground state's bands lie at or near their edges, and where its own levels pointed to a narrower gap. So a place that symmetry doesn't fix is usually taken from those bands, and is only rough.", "The change that spin–orbit coupling makes to the gap is from HSE06 made self-consistent with it.", "In our tests on 16 gaps under 4 eV, HSE06 with the coupling was 0.2 eV narrower than measured on average, and it can be 1 eV narrower in an ionic crystal.", "Coordinates of k are in the reciprocal axes of the conventional cell."], "caution": "The crystal's structure or ground state is in some doubt; see the notes after the results.", "structure": {"cell": {"a": 11.635, "b": 7.799, "c": 5.9}, "sites": [["Au", "8b", 0.1338, 0.0064, 0], ["Si", "4a", 0, 0.3621, 0.3359], ["S", "4a", 0, 0.3838, 0.7034], ["S", "8b", 0.1561, 0.2297, 0.2591]], "relaxed_in": "r²SCAN+rVV10", "starting_structure": "a calculated one from the Alexandria database"}, "values": {"band_gap_eV": 1.88, "gap_type": "indirect", "valence_top_at": "Γ", "conduction_bottom_at": "near k = (1, 0.25, 0)", "least_direct_gap_eV": 2.32, "least_direct_gap_at": "Γ", "band_gap_with_spin_orbit_eV": 1.76, "least_direct_gap_with_spin_orbit_eV": 2.19}, "ground_state": {"method": "r²SCAN+rVV10", "program": "dft", "energy_above_hull_meV_per_atom": 67, "band_gap_eV": 1.32, "band_gap_with_spin_orbit_eV": 1.21, "magnetic_order": "none"}, "notes_on_the_results": {"notes": ["The remaining notes are on the crystal's structure and ground state.", "Another structure of this formula, one built by analogy with a form of Ag₂SiS₃, in space group Pnnm, lies 7 meV per atom below the crystal."]}, "run_times": {"this_property": ["HSE06 single point with band energies, 2 runs (12 atoms): 20 s (3×3×3 k-mesh, bands at 2 k-points) and 40 s (75 k-points, bands at 3 k-points) on 16 vCPUs (AMD EPYC).", "HSE06+SOC single point with band energies (12 atoms, 3×3×3 k-mesh, bands at 2 k-points): 2.3 min on 16 vCPUs (AMD EPYC).", "Together these used 53 vCPU-minutes."]}}